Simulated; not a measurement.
{"formula": "C5H5CoN2S2", "space_group": "P2_1/c", "property": "relaxed structure and formation energy", "method": {"name": "r²SCAN+rVV10", "program": "dft", "known_error": "On molecular and organic crystals with hydrogen in our tests, none with a Hubbard U, it put 14 formation energies 0.1 eV per atom below their measured enthalpies, and made volumes 5% too small, on average. Its competing phases and elements may have used any of our builds. Put on one zero, their energies agreed within 0.13 meV per atom in nine of ten, but about one magnetic run in fifty ended in another state."}, "notes": ["The hull is built from a list of measured and predicted phases of these elements, in the same method. Most of those were relaxed by a learned potential and then loosely by DFT, which in a few left the potential's cell as it was.", "In our tests the cohesive energies of 22 transition metals missed by 0.4 eV per atom on average, and a compound carries its elements' errors in proportion.", "The formation energy leaves out zero-point energy, which matters with so much hydrogen.", "The cohesive energy is relative to free atoms, and not to free molecules.", "An organic compound can lie far above the hull and still keep, since its bonds change only over high barriers.", "The groups are judged by their atoms' distances, and leave out bonds to metals.", "A label such as C1 counts that element's sites, in the structure's order.", "Our list of phases has no other structure of this formula, so none was compared."], "caution": "Some of these results are doubtful; see the notes after them.", "structure": {"cell": {"a": 5.741, "b": 17.442, "c": 7.171, "beta": 105.09}, "sites": [["Co", "4e", 0.1826, 0.1327, 0.1324], ["C", "4e", 0.1931, 0.1672, 0.4096], ["C", "4e", 0.2743, 0.0901, 0.4039], ["C", "4e", 0.341, 0.2149, 0.3292], ["C", "4e", 0.479, 0.0908, 0.3255], ["C", "4e", 0.4824, 0.6679, 0.2244], ["N", "4e", 0.053, 0.5823, 0.7733], ["N", "4e", 0.1002, 0.6737, 0.4977], ["H", "4e", 0.0371, 0.1854, 0.4555], ["H", "4e", 0.1888, 0.0396, 0.4429], ["H", "4e", 0.3173, 0.2241, 0.8042], ["H", "4e", 0.3509, 0.6864, 0.2992], ["H", "4e", 0.4225, 0.5413, 0.203], ["S", "4e", 0.1928, 0.0638, 0.9012], ["S", "4e", 0.2172, 0.6456, 0.7075]], "relaxed_in": "r²SCAN+rVV10", "before_relaxation": {"source": "a measured one from the Crystallography Open Database", "space_group": "P2_1/c", "cell": {"a": 5.819, "b": 17.67, "c": 7.29, "beta": 105.24}, "sites": [["Co", "4e", 0.1854, 0.1317, 0.1264], ["C", "4e", 0.2016, 0.1657, 0.402], ["C", "4e", 0.2784, 0.09, 0.3974], ["C", "4e", 0.3484, 0.2121, 0.3234], ["C", "4e", 0.4773, 0.0899, 0.3189], ["C", "4e", 0.4806, 0.6654, 0.2288], ["N", "4e", 0.0484, 0.5833, 0.7766], ["N", "4e", 0.0984, 0.6719, 0.5025], ["H", "4e", 0.062, 0.1822, 0.445], ["H", "4e", 0.207, 0.0478, 0.434], ["H", "4e", 0.333, 0.2332, 0.806], ["H", "4e", 0.376, 0.6807, 0.29], ["H", "4e", 0.444, 0.5478, 0.208], ["S", "4e", 0.1961, 0.0651, 0.8941], ["S", "4e", 0.2114, 0.6443, 0.7092]]}}, "values": {"formation_energy_eV_per_atom": 0.132, "energy_above_hull_meV_per_atom": 399, "cohesive_energy_eV_per_atom": 4.6, "band_gap_eV": 1.73, "gap_is_direct": false, "least_direct_gap_eV": 1.78, "density_g_per_cm3": 2.07, "volume_Å3_per_atom": 11.55, "magnetic_order": "none", "covalent_groups_of_non_metals_per_formula_unit": {"C5H5": 1, "S2N2": 1}, "dimensions_of_bonding": 0, "is_polar": false, "nearest_neighbours_Å": {"C–H": 1.08, "N–S": 1.56, "Co–N": 1.8}, "neighbours": {"Co": "1 N at 1.80 Å, 5 C at 2.02 to 2.06 Å and 1 S at 2.06 Å", "C1, C2, C3, C4 and C5": "1 H at 1.08 Å, 2 C at 1.41 to 1.43 Å (C–C–C 108°) and 1 Co at 2.02 to 2.06 Å", "N1": "2 S at 1.60 and 1.66 Å (111° apart)", "N2": "1 S at 1.56 Å and 1 Co at 1.80 Å (S–N–Co 119°)", "H1, H2, H3, H4 and H5": "1 C at 1.08 Å", "S1": "1 N at 1.66 Å and 1 Co at 2.06 Å (N–S–Co 107°)", "S2": "2 N at 1.56 and 1.60 Å (111° apart)"}, "lowest_mixture_of_other_formulas": [{"formula": "(NH4)2S", "space_group": "Fm-3m", "share_of_atoms": 0.367, "formation_energy_eV_per_atom": -0.377, "structure_is_from": "OQMD"}, {"formula": "C", "share_of_atoms": 0.3}, {"formula": "C3H6N6", "space_group": "P2_1/c", "share_of_atoms": 0.167, "formation_energy_eV_per_atom": -0.23}, {"formula": "Co3S4", "space_group": "Fd-3m", "share_of_atoms": 0.117, "formation_energy_eV_per_atom": -0.559, "structure_is_from": "the Materials Project"}, {"formula": "CoS2", "space_group": "Pa-3", "share_of_atoms": 0.05, "formation_energy_eV_per_atom": -0.504, "structure_is_from": "the Materials Project"}], "energy_above_that_mixture_meV_per_atom": 399}, "measured": ["Measured at 150 K: a = 5.819 Å, b = 17.670 Å, c = 7.290 Å and β = 105.24° (Organometallics, 2005; COD 4075767). The relaxed volume is 4.1% smaller. In the measured cell, the relaxed fractional coordinates put every atom but H within 0.09 Å of its measured place, and every H within 0.21 Å. A measured place of H is often rough, above all where it was found with X-rays, which hardly see H and put it too near the atom that it is bonded to.", "Measured: volume 12.05 Å³/atom (150 K, diffraction)."], "notes_on_the_results": {"notes": ["DFT reaches this structure both by itself and after a learned potential has taken the relaxation's first steps. No distortion of lower symmetry was looked for, except any that an order of spins or orbitals brings, so the crystal may be unstable against one.", "The strongest bonds, judged by their lengths, form separate CoC₅N₂H₅S₂ groups, and the shortest contact between those is N–H at 2.28 Å. Between atoms other than H it is C–N at 3.30 Å.", "The formation energy is relative to ferromagnetic fcc Co (lower in r²SCAN+rVV10 than its usual form), graphite, N₂ molecules, H₂ molecules and orthorhombic S₈.", "The relaxed crystal is itself among the listed phases, and the Materials Project or the COD lists a sample in its space group.", "No moments survive from a start with parallel spins.", "The band gap is indirect, from the zone-boundary point k = (0.5, 0, 0) to a point near k = (0.25, 0.03, −0.55). The least direct gap lies at a point near k = (0.23, 0, 0.37). Here k is in the reciprocal axes of the conventional cell.", "In our tests on crystals of molecules, so narrow a gap in r²SCAN+rVV10 was typically 40 to 50% narrower than HSE06's."]}, "run_times": {"relaxation_and_ground_state": ["The learned potential PET-OMat, first guess at the structure, which DFT may not use (60 atoms): 18 s on 4 vCPUs (AMD EPYC).", "r²SCAN+rVV10 single point, 4 runs (60 atoms, spin-polarised): from 17 s to 38 s (both of those: 16 k-points) on 16 vCPUs, summing to 1.9 min.", "r²SCAN+rVV10 relaxation, 5 runs (60 atoms): from 18 s (16 k-points, 2 steps) to 78 s (12 k-points, 15 steps) on 16 vCPUs (Intel Xeon), summing to 3.2 min.", "r²SCAN+rVV10 single point with band energies, 3 runs (60 atoms, 16 k-points): from 18 s (bands at 17 k-points) to 49 s (bands at 52 k-points) on 16 vCPUs (Intel Xeon), summing to 98 s.", "Together these used 1.8 vCPU-hours."]}}